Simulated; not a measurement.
{"formula": "K2LiAgF6", "space_group": "Fm-3m", "property": "electric field gradients and quadrupole couplings", "method": {"name": "r²SCAN", "program": "dft", "known_error": "In our tests on 74 crystals, none a known magnet or with a U, 83 quadrupole couplings lay typically 10% from the measured ones, but small ones can be far off, and in four salts with nearly degenerate d orbitals Fe's Mössbauer splittings were mostly 1.6 to 3 times too large."}, "notes": ["The gradients are for atoms at rest. Vzz is the tensor's principal value of largest size.", "The gradients are those of the magnetic state, whose order, uneven filling of the orbitals or slight distortion can give a site a gradient or an asymmetry that the structure's symmetry forbids. Where it makes a site's atoms differ, the largest is given.", "The remaining notes are on the crystal's structure and ground state.", "r²SCAN can choose the wrong magnetic order, or give one to a crystal that really has none."], "caution": "The crystal's structure or ground state is in some doubt; see the notes after the results.", "structure": {"cell": {"a": 8.163}, "sites": [["K", "8c", 0.25, 0.25, 0.25], ["Li", "4a", 0, 0, 0], ["Ag", "4b", 0.5, 0.5, 0.5], ["F", "24e", 0.2468, 0, 0]], "relaxed_in": "r²SCAN", "starting_structure": "a calculated one from the Alexandria database"}, "values": {"sites": {"K": {"Vzz_1e21_V_per_m2": 0.0}, "Li": {"Vzz_1e21_V_per_m2": 0.0}, "Ag": {"Vzz_1e21_V_per_m2": 0.022, "asymmetry": 0.0}, "F": {"Vzz_1e21_V_per_m2": 13.9, "asymmetry": 0.0, "Vzz_axis": "along ⟨100⟩ (along its bonds to Ag and Li)"}}}, "ground_state": {"method": "r²SCAN", "program": "dft", "energy_above_hull_meV_per_atom": 0, "magnetic_order": "antiferromagnetic"}, "notes_on_the_results": {"notes": ["Among the atoms of F, Vzz lies along 3 different directions.", "By Löwdin's projections, F's p orbital along the axis of Vzz holds 1.76 electrons, and the two across it 1.97 each on average. These counts move charge from anions to cations, so they compare only between sites with like neighbours, and to about 0.03 electron. In our tests such counts followed large changes of a gradient, but not always those of about 10%.", "The remaining notes are on the crystal's structure and ground state.", "Without a U, the gap in r²SCAN of a compound with moments on an open d shell can be several times too narrow."]}, "run_times": {"this_property": ["r²SCAN single point with electric field gradients (20 atoms, 216 k-points, spin-polarised): 18 s on 16 vCPUs (AMD EPYC).", "r²SCAN single point (20 atoms, 216 k-points, spin-polarised): 39 s on 16 vCPUs (Intel Xeon).", "Together these used 15 vCPU-minutes."]}}